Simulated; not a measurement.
{"formula": "RbZn4(BO3)3", "space_group": "P2/c", "property": "vacancy", "of": {"defect": "Rb vacancy", "charge": 0}, "method": {"name": "r²SCAN supercell, relaxed in a fixed cell", "program": "dft", "known_error": "In 25 pure metals the vacancy's energy was 0.3 eV from the measured one on average and up to 1.1 eV off, and five vacancies other than O's in compounds with a gap were 0.2 to 1.1 eV too low; no alloy or metallic compound was checked, and of magnetic compounds only two oxides, whose O vacancies were 0.3 and 0.9 eV too high."}, "notes": ["It is in a supercell of 136 atoms that repeats every 12.1 Å.", "In the compound the chemical potential of Rb is at most its element's, and wherever it is lower, the vacancy costs less by as much.", "Only the neutral defect was calculated, though in a crystal with a gap a charged one may cost less.", "The remaining notes are on the crystal's structure and ground state.", "The gap in r²SCAN is typically 20 to 30% too narrow, by our tests."], "caution": "Some of these results are doubtful; see the notes after them.", "structure": {"cell": {"a": 6.854, "b": 5, "c": 12.696, "beta": 92.46}, "sites": [["Rb", "2e", 0, 0.2289, 0.25], ["Zn", "4g", 0.209, 0.3348, 0.5609], ["Zn", "4g", 0.487, 0.1494, 0.1246], ["B", "2f", 0.5, 0.6538, 0.25], ["B", "4g", 0.1897, 0.1531, 0.9535], ["O", "2f", 0.5, 0.3773, 0.25], ["O", "4g", 0.0436, 0.2525, 0.8914], ["O", "4g", 0.2628, 0.1057, 0.4381], ["O", "4g", 0.2737, 0.2956, 0.0378], ["O", "4g", 0.4065, 0.2087, 0.669]], "relaxed_in": "r²SCAN", "starting_structure": "a measured one from the Crystallography Open Database"}, "values": {"formation_energy_with_its_atom_put_in_its_element_eV": 5.13, "the_same_with_no_atom_moved_eV": 5.44, "element_as": "bcc Rb (space group Im-3m)", "change_of_net_moment_muB": 0.9}, "ground_state": {"method": "r²SCAN", "program": "dft", "energy_above_hull_meV_per_atom": 4, "magnetic_order": "none"}, "notes_on_the_results": {"notes": ["Relaxing moves the nearest atoms: 10 O by 0.02 to 0.16 Å outwards; 2 B by 0.05 Å outwards; 2 Zn by 0.04 Å inwards.", "The crystal's gap in r²SCAN is 3.44 eV, and the vacancy leaves 1.0 holes in the valence band or near it.", "Many real oxides, nitrides and halides trap a hole on one or two anions beside a cation's vacancy, and a functional without exact exchange tends to spread it. So such a vacancy's empty levels may lie much deeper in the gap, and nothing here shows that it is a shallow acceptor.", "A learned potential (PET-OMat) gave DFT its first guess, and found no other low minimum by pushing the atoms around this vacancy."]}, "run_times": {"this_property": ["The learned potential PET-OMat, relaxations of a supercell with a vacancy (135 atoms, 1 defect position): 2.0 min on 16 vCPUs (Intel Xeon).", "r²SCAN relaxation in a fixed cell, 3 runs (4 k-points): from 23 s (136 atoms, 5 steps) to 40 s (135 atoms, spin-polarised, 4 steps) on 16 vCPUs (AMD EPYC), summing to 92 s.", "r²SCAN single point, 5 runs: from 11 s (34 atoms, 48 k-points) to 2.4 min (135 atoms, 12 k-points, spin-polarised) on 16 vCPUs, summing to 4.5 min.", "r²SCAN single point (34 atoms, 16 k-points): 16 s on 4 vCPUs (AMD EPYC).", "Together these used 2.1 vCPU-hours.", "Its runs, timed or not, include those on the perfect crystal, but not any shared ones behind its element's energy."]}}